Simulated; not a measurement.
{"formula": "LiTl3U2S6", "space_group": "C2/m", "property": "orbital make-up of the electronic states", "method": {"name": "r²SCAN+rVV10, with Löwdin's projections of the states", "program": "our DFT code", "known_error": "In our tests on 61 crystals, our DFT code and VASP agreed within 0.05 eV on a centre and 1 point on a share nine times in ten, but another choice of orbitals often changes a share by 10 to 60% of itself, and typically moves a centre by 0.1 eV, or by 0.3 for an early metal's d and 0.7 for a metal's p."}, "notes": ["Our DFT code projects the states on free atoms' orbitals, made orthogonal by Löwdin's method, and our own script averages over energy, so counts and shares are approximate.", "A shell's centre is the mean energy of the middle 80% of its filled states, over all its element's atoms, and its marks are the means around their 10% and 90% points. Its count includes its share of the bonds, so a formally empty shell has one too.", "Energies are from the Fermi level, and states are counted down to −12 eV, or −17 for Tl 6s, Tl 6p, U 6d and S 3p. A shell may have gaps between its marks, so its centre is a mean and needn't be a level. Weight in a distant band can pull a mark far out, and the centre too.", "In reality the 5f states of U are much changed by spin–orbit coupling and by correlation, which are left out, so their figures are only a rough guide.", "Densities of states are of both spins, and are converged to about 5%, except beside narrow peaks and in dips. Those at the Fermi level are averaged over about 0.1 eV, so beside a steep edge they take in its tail.", "The rest of the states lies in shells that aren't named, such as most elements' outer s, or in no orbital, as between the atoms. Most metals' empty p shells aren't projected on, so their neighbours' counts and shares take in part of that weight.", "The d shell of U is wide enough to take in part of the neighbours' states, so its weight in the filled states and at the Fermi level can be too high.", "These states are calculated without spin–orbit coupling, which would split Tl 6p.", "The remaining notes are on the crystal's structure and ground state.", "A partly filled 5f shell has several states in r²SCAN, and a calculation can end in one that is up to 0.1 eV per atom above the lowest, with another gap and another ranking of the magnetic orders.", "The ground state's moments on uranium are the spins alone, without the orbital moments that spin–orbit coupling brings. The real moments on uranium, and their order, may be quite different, or they may vanish.", "r²SCAN puts the filled 5f levels of uranium too high and the empty ones too low, which can close a gap.", "The ground state's two gaps alone don't show whether spin–orbit coupling has inverted the bands.", "r²SCAN+rVV10 can give a metal moments that are too large, or that the real one lacks, and can choose the wrong order."], "caution": "The crystal's structure or ground state is in some doubt; see the notes after the results.", "structure": {"cell": {"a": 6.895, "b": 11.962, "c": 7.759, "beta": 106.88}, "sites": [["Li", "2a", 0, 0, 0], ["Tl", "2d", 0, 0.5, 0.5], ["Tl", "4h", 0, 0.16, 0.5], ["U", "4g", 0, 0.3332, 0], ["S", "4i", 0.2788, 0, 0.8076], ["S", "8j", 0.2408, 0.1746, 0.2027]], "relaxed_in": "r²SCAN+rVV10", "starting_structure": "a calculated one from the Alexandria database"}, "values": {"filled_shells": {"Tl 6s": {"electrons_per_atom": 1.9, "centre_eV": -5.22, "lower_mark_eV": -6.9, "upper_mark_eV": -2.0}, "Tl 6p": {"electrons_per_atom": 0.9, "centre_eV": null, "lower_mark_eV": null, "upper_mark_eV": -2.6}, "U 6d": {"electrons_per_atom": 2.4, "centre_eV": null, "lower_mark_eV": null, "upper_mark_eV": -2.3}, "U 5f": {"electrons_per_atom": 2.9, "centre_eV": -1.18, "lower_mark_eV": -3.1, "upper_mark_eV": -0.3}, "S 3p": {"electrons_per_atom": 4.5, "centre_eV": -3.22, "lower_mark_eV": -4.9, "upper_mark_eV": -2.1}}, "states_at_the_fermi_level_per_eV_per_atom": 0.18, "mean_states_per_eV_per_atom_in_ranges_from_the_fermi_level": {"−1.5 to 0 eV": 0.22, "−0.3 to 0 eV": 0.19, "0 to 0.3 eV": 0.2, "0 to 1.5 eV": 0.81}, "shares_at_the_fermi_level_percent": {"U 5f": 81, "S 3p": 9, "U 6d": 6, "Tl 6p": 2, "the rest": 3}, "states_at_the_fermi_level_per_eV_per_atom_of_its_element": {"Tl 6s": 0.001, "Tl 6p": 0.012, "U 6d": 0.061, "U 5f": 0.86, "S 3p": 0.033}}, "ground_state": {"method": "r²SCAN+rVV10", "program": "our DFT code", "energy_above_hull_meV_per_atom": 5, "magnetic_order": "antiferromagnetic", "kind_of_order_is_decided_in_this_method": false}, "notes_on_the_results": {"notes": ["Part of Tl 6p lies far down, among the s bands, which pull its lower mark down to −12.9 eV, and can pull its centre too, which comes out at −5.35 eV, so neither is given as a value.", "Part of U 6d lies far down, among the s bands, which pull its lower mark down to −13.2 eV, and can pull its centre too, which comes out at −5.25 eV, so neither is given as a value.", "Within 1.5 eV of the Fermi level the density of states, per eV and atom and averaged over about 0.1 eV, is highest (2.29) at +1.45 eV. Unaveraged, it is under 0.002, as in a gap or a very light band, from about −1.43 to −0.87 eV.", "The remaining notes are on the crystal's structure and ground state.", "The magnetic order is undecided, since the lowest states are too close to rank with confidence.", "The ground state's bands, in r²SCAN+rVV10, touch or overlap only slightly, and that functional can close a real gap."]}, "run_times": {"this_property": ["Our DFT code, r²SCAN+rVV10 single point with density of states (24 atoms, 108 k-points, 605-point k-mesh for the density of states, spin-polarised): 11 min on 16 vCPUs (Intel Xeon)."]}}